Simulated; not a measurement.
{"material": "amorphous Si₃₇S₆₃", "family": "selector and phase-change alloys", "design": {"base": "S", "second": "Si", "second_percent": 37, "third": null, "third_percent": 0, "fourth": null, "fourth_percent": 0}, "nominal_atomic_percent": {"S": 63.0, "Si": 37.0}, "method": "One cell of this glass, which learned potentials quenched from the melt and DFT then relaxed. One cell's values scatter about the glass's. The melts were cooled under a load, which was chosen to bring six trial glasses near their measured densities. So fast a quench leaves more disorder than a real glass has, and the composition may really crystallise or unmix. VASP then calculated the cells in r²SCAN+rVV10 at one k-point, without spin. A cell counts as relaxed if no force is over 0.15 eV/Å. A learned potential proposes how the ions follow a strain or a field, and directions in which it slides are pinned. That can leave one cell's modulus a fifth too high. The moduli are Voigt's averages, an upper bound. Neighbours are counted within 0.4 Å of the sum of their covalent radii but not across four-membered rings, and their means are over the atoms. The mean bond length averages each kind of bond's median. The formation energy is from the elements' crystals and molecules, whose runs had their own cutoff and k-meshes, with no correction. The electrons' responses are plain r²SCAN's. The spectrum is of independent electrons on a finer mesh, with the empty bands raised by HSE06's shift. Tauc's line is fitted where α is 100,000 to 400,000 per cm. The index is at 1550 nm, from that spectrum alone. The index leaves out the defects' absorption, below the Tauc gap or under 0.25 eV in r²SCAN. A nearly gapless cell's index can be a fifth from the others'.", "check_against_measurements": {"summary": "Against measurements on chalcogenide films and glasses, this method's mean error, and its root-mean-square error in a change, were: density 3% low and 4% (32 cases, and 1 with no value); Young's modulus 14% low and 20% (32 cases); index 7% high and 11% (18 cases); dielectric constant κ 4% high and 24% (8 cases, and 2 with no value); Tauc gap 22% low and 29% (27 cases). Over amorphous materials of all sorts, they were 1% high and 2% for 50 bond lengths, and 1% high and 13% for 53 coordination numbers. Between like materials the Tauc gap did no better than predicting no change. There were too few cases to judge dielectric constant κ. No formation energy or thermal conductivity was compared.", "properties": {"density": {"bar": "met", "least_change_taken_as_resolved": "10%"}, "Young's modulus": {"bar": "missed, with an error in a change of 20%, against a bar of 13% and 44% for predicting no change", "least_change_taken_as_resolved": "22%"}, "refractive index": {"bar": "missed, with an error in a change of 11%, against a bar of 3.5% and 22% for predicting no change", "least_change_taken_as_resolved": "13%"}, "mean bond length": {"bar": "missed, with an error in a change of 2.7% among films, against a bar of 2% and 22% for predicting no change", "least_change_taken_as_resolved": "4%"}, "mean coordination number": {"bar": "missed, with an error in a change of 13% (15% among films), against a bar of 10% and 69% for predicting no change", "least_change_taken_as_resolved": "17%"}}, "failed": {"Tauc gap, between like materials": "an error in a change of 29%, against a bar of 9% and 24% for predicting no change"}}, "atoms_in_the_cell": {"S": 63, "Si": 37}, "density_g_per_cm3": 1.681, "youngs_modulus_gpa": 8.589, "mean_coordination": 2.76, "mean_bond_length_angstrom": 2.155, "formation_energy_ev_per_atom": -0.588, "bulk_modulus_gpa": 6.951, "shear_modulus_gpa": 3.318, "failures": [], "structure_from_the_learned_potential": {"cubic_cell_side_angstrom": 14.379, "positions_angstrom": {"S": [[10.822, 6.485, 6.008], [12.002, 10.074, 6.107], [9.625, 3.104, 3.93], [3.512, 13.114, 6.318], [8.249, 10.547, 2.658], [6.744, 13.6, 13.644], [0.716, 5.376, 1.323], [0.413, 12.45, 0.612], [9.157, 8.021, 0.065], [13.893, 7.645, 7.648], [6.016, 10.46, 0.026], [7.955, 3.498, 0.679], [6.814, 6.157, 9.104], [3.958, 6.832, 0.794], [1.967, 7.935, 3.551], [3.417, 13.074, 13.871], [1.51, 7.006, 12.578], [13.397, 0.178, 3.189], [11.674, 2.378, 6.552], [3.089, 2.186, 6.653], [9.549, 11.608, 13.948], [4.507, 4.5, 11.236], [13.119, 6.942, 3.709], [12.025, 4.961, 8.976], [9.714, 12.571, 5.15], [9.04, 13.615, 11.34], [8.642, 9.129, 5.796], [5.868, 2.664, 8.9], [3.858, 5.564, 7.925], [7.781, 1.077, 6.069], [4.911, 1.86, 0.634], [0.506, 11.149, 3.601], [5.264, 8.917, 3.247], [7.838, 0.49, 2.435], [10.822, 5.081, 1.302], [4.19, 1.014, 11.722], [1.167, 1.328, 0.648], [4.888, 11.671, 9.343], [0.597, 10.178, 11.886], [7.147, 2.251, 12.176], [4.169, 8.27, 10.208], [2.176, 10.406, 8.098], [1.036, 2.924, 3.779], [13.253, 11.005, 9.032], [13.206, 1.972, 9.405], [12.303, 12.638, 11.904], [2.544, 14.025, 3.046], [0.314, 4.181, 6.84], [2.98, 10.167, 0.976], [12.533, 7.44, 12.002], [2.135, 13.933, 9.141], [6.563, 11.918, 5.522], [5.229, 8.814, 7.17], [9.859, 10.194, 10.836], [7.848, 13.061, 8.322], [8.206, 6.222, 2.903], [10.946, 8.2, 8.887], [9.556, 1.823, 9.277], [5.305, 12.471, 2.479], [11.285, 13.594, 8.318], [11.734, 11.916, 2.182], [0.339, 0.498, 6.312], [6.139, 2.988, 3.661]], "Si": [[11.41, 8.183, 3.146], [9.074, 4.367, 2.278], [13.986, 8.906, 0.789], [4.113, 9.782, 8.734], [8.326, 10.972, 4.764], [11.952, 9.821, 1.587], [10.502, 9.682, 14.152], [13.668, 12.562, 2.566], [11.432, 1.32, 8.395], [1.007, 10.52, 1.594], [2.302, 0.268, 7.133], [10.675, 8.556, 5.347], [9.447, 14.07, 9.289], [6.17, 10.524, 2.16], [12.991, 3.429, 7.858], [3.488, 8.416, 2.135], [9.898, 6.956, 1.804], [1.111, 2.432, 5.881], [0.303, 7.252, 2.29], [2.131, 13.839, 0.973], [5.061, 7.227, 8.55], [5.331, 12.467, 0.361], [5.272, 4.674, 9.242], [7.91, 1.834, 4.083], [5.415, 2.592, 10.986], [8.03, 13.338, 6.209], [6.686, 2.189, 1.761], [12.56, 9.291, 8.02], [14.273, 8.395, 12.862], [3.165, 12.285, 8.261], [10.23, 11.984, 11.962], [5.733, 1.041, 13.206], [0.936, 1.065, 2.785], [11.47, 9.321, 12.03], [13.048, 10.771, 11.174], [1.868, 6.829, 0.277], [11.974, 6.699, 7.785]]}}, "structure_relaxed_by_dft": {"cubic_cell_side_angstrom": 14.458, "positions_angstrom": {"S": [[10.816, 6.562, 6.015], [12.074, 10.119, 6.204], [9.545, 3.227, 4.081], [3.564, 13.242, 6.216], [8.305, 10.602, 2.673], [6.81, 13.685, 13.729], [0.82, 5.524, 1.448], [0.414, 12.478, 0.605], [9.28, 8.082, 0.142], [13.919, 7.638, 7.686], [6.073, 10.554, 0.05], [7.899, 3.663, 0.819], [6.706, 6.269, 9.101], [4.027, 6.952, 0.789], [1.993, 8.126, 3.61], [3.492, 13.146, 13.943], [1.443, 6.884, 12.729], [13.51, 0.221, 3.133], [11.736, 2.244, 6.518], [3.094, 2.231, 6.638], [9.607, 11.644, 14.039], [4.624, 4.549, 11.388], [13.215, 7.074, 3.861], [12.044, 4.913, 8.889], [9.761, 12.641, 5.161], [9.117, 13.6, 11.37], [8.71, 9.22, 5.834], [5.932, 2.726, 9.022], [3.74, 5.488, 8.074], [7.821, 1.039, 6.12], [4.966, 1.859, 0.657], [0.475, 11.275, 3.621], [5.276, 9.038, 3.265], [7.894, 0.577, 2.467], [10.871, 5.136, 1.469], [4.283, 1.056, 11.83], [1.236, 1.299, 0.587], [4.911, 11.655, 9.163], [0.585, 10.161, 12.045], [7.242, 2.277, 12.307], [3.979, 8.361, 10.117], [2.122, 10.55, 7.933], [1.134, 2.912, 3.714], [13.32, 10.961, 9.152], [13.288, 1.956, 9.355], [12.367, 12.624, 11.981], [2.572, 14.07, 2.997], [0.241, 4.153, 6.742], [3.034, 10.347, 1.073], [12.566, 7.449, 12.148], [2.226, 14.017, 9.067], [6.616, 11.966, 5.542], [5.029, 8.725, 7.047], [9.927, 10.169, 10.956], [7.936, 13.071, 8.348], [8.282, 6.382, 3.019], [10.982, 8.18, 8.947], [9.653, 1.727, 9.289], [5.413, 12.591, 2.492], [11.395, 13.582, 8.378], [11.794, 12.004, 2.212], [0.385, 0.488, 6.246], [6.065, 2.939, 3.759]], "Si": [[11.554, 8.307, 3.194], [9.075, 4.49, 2.407], [14.164, 8.913, 0.841], [4.007, 9.81, 8.588], [8.378, 11.039, 4.768], [12.121, 9.924, 1.599], [10.613, 9.75, 14.293], [13.745, 12.663, 2.538], [11.522, 1.234, 8.39], [1.045, 10.572, 1.659], [2.35, 0.29, 7.068], [10.736, 8.648, 5.379], [9.545, 14.06, 9.321], [6.206, 10.608, 2.188], [13.023, 3.375, 7.782], [3.477, 8.512, 2.111], [10.0, 7.055, 1.915], [1.128, 2.424, 5.814], [0.313, 7.352, 2.397], [2.148, 13.872, 0.937], [4.895, 7.232, 8.535], [5.398, 12.557, 0.384], [5.256, 4.717, 9.355], [7.89, 1.868, 4.152], [5.512, 2.643, 11.114], [8.082, 13.381, 6.231], [6.688, 2.25, 1.839], [12.601, 9.277, 8.105], [14.369, 8.33, 13.012], [3.205, 12.368, 8.133], [10.29, 11.978, 12.041], [5.818, 1.058, 13.316], [0.992, 1.051, 2.719], [11.551, 9.333, 12.163], [13.141, 10.744, 11.297], [1.902, 7.081, 0.37], [11.993, 6.709, 7.782]]}}, "run_times": ["melt and quench on a learned NEP in LAMMPS, and an anneal on PET-MAD-S 1.6, 6 runs (100 atoms): 982 to 1,131 s each on 4 vCPUs (AMD EPYC).", "r²SCAN+rVV10 relaxation in VASP, 6 runs (100 atoms): 854 to 3,377 s each on 16 vCPUs (AMD EPYC, Intel Xeon).", "r²SCAN response to a field in VASP, 4 runs (100 atoms): 1,122 to 2,277 s each on 16 vCPUs (AMD EPYC, Intel Xeon).", "r²SCAN+rVV10 force constants in VASP, 4 runs (100 atoms): 846 to 1,469 s each on 16 vCPUs (AMD EPYC, Intel Xeon).", "r²SCAN+rVV10 elastic constants in VASP, 5 runs (100 atoms): 1,137 to 2,058 s each on 16 vCPUs (AMD EPYC, Intel Xeon).", "HSE06 levels in VASP, 4 runs (100 atoms): 132 to 207 s each on 16 vCPUs (AMD EPYC, Intel Xeon).", "r²SCAN optical spectrum in VASP, 4 runs (100 atoms): 349 to 702 s each on 16 vCPUs (AMD EPYC, Intel Xeon).", "r²SCAN+rVV10 elastic constants in VASP, with no result: 1,748 s on 16 vCPUs (AMD EPYC)."]}